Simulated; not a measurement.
{"formula": "Mg2Pd3Ga", "space_group": "Cmmm", "property": "relaxed structure and formation energy", "method": {"name": "r²SCAN", "program": "dft", "known_error": "On alloys and other crystals with few anions or none in our tests, it missed measured formation enthalpies by 0.05 eV per atom and volumes by 1.5% on average. Its competing phases and elements may have used any of our builds. Put on one zero, their energies agreed within 0.13 meV per atom in nine of ten, but about one magnetic run in fifty ended in another state."}, "notes": ["A learned potential took the relaxation's first steps, and DFT finished it. No distortion of lower symmetry was looked for, except any that an order of spins or orbitals brings, so the crystal may be unstable against one.", "The hull is built from a list of measured and predicted phases of these elements, in the same method. Most of those were relaxed by a learned potential and then loosely by DFT, which in a few left the potential's cell as it was.", "In our tests the cohesive energies of 22 transition metals missed by 0.4 eV per atom on average, and a compound carries its elements' errors in proportion.", "The states at the Fermi level are averaged over about 0.1 eV.", "A label such as Mg1 counts that element's sites, in the structure's order.", "The formation energy is relative to hcp Mg, fcc Pd (ferromagnetic in r²SCAN, unlike the real metal; the moments lower that metal by about 10 meV per Pd atom) and α-Ga."], "structure": {"cell": {"a": 4.42, "b": 13.273, "c": 6.239}, "sites": [["Mg", "2a", 0, 0, 0], ["Mg", "2d", 0, 0, 0.5], ["Mg", "4i", 0, 0.3339, 0], ["Pd", "4l", 0, 0.5, 0.2564], ["Pd", "8n", 0, 0.1721, 0.2661], ["Ga", "4j", 0, 0.3392, 0.5]], "relaxed_in": "r²SCAN", "before_relaxation": {"source": "a calculated one from the Alexandria database", "space_group": "Cmmm", "cell": {"a": 4.48, "b": 13.472, "c": 6.226}, "sites": [["Mg", "2a", 0, 0, 0], ["Mg", "2d", 0, 0, 0.5], ["Mg", "4i", 0, 0.3341, 0], ["Pd", "4l", 0, 0.5, 0.2548], ["Pd", "8n", 0, 0.1722, 0.2645], ["Ga", "4j", 0, 0.3395, 0.5]]}}, "values": {"formation_energy_eV_per_atom": -0.711, "energy_above_hull_meV_per_atom": 6, "cohesive_energy_eV_per_atom": 3.8, "band_gap_eV": 0.0, "states_at_fermi_level_per_eV_per_atom": 0.38, "unenhanced_sommerfeld_coefficient_mJ_per_K2_per_mol_of_atoms": 0.89, "density_g_per_cm3": 7.94, "volume_Å3_per_atom": 15.25, "magnetic_order": "none", "dimensions_of_bonding": 3, "is_polar": false, "nearest_neighbours_Å": {"Pd–Ga": 2.62, "Mg–Pd": 2.68}, "neighbours": {"Mg1": "8 Pd (4 at 2.73 and 4 at 2.82 Å) and 6 Mg at 3.12 Å", "Mg2": "8 Pd (4 at 2.68 and 4 at 2.71 Å), 4 Ga at 3.07 Å and 2 Mg at 3.12 Å", "Mg3": "8 Pd (4 at 2.72 and 4 at 2.77 Å), 2 Ga at 3.12 Å and 4 Mg (2 at 3.12 and 2 at 3.14 Å)", "Pd1": "2 Ga at 2.62 Å, 6 Mg (2 at 2.68, 2 at 2.72 and 2 at 2.73 Å) and 6 Pd (1 at 3.04, 4 at 3.18 and 1 at 3.20 Å)", "Pd2": "3 Ga at 2.65 Å, 5 Mg at 2.71 to 2.82 Å and 5 Pd (1 at 2.92, 2 at 3.03 and 2 at 3.18 Å)", "Ga": "8 Pd (2 at 2.62 and 6 at 2.65 Å) and 4 Mg (2 at 3.07 and 2 at 3.12 Å)"}, "shortest_distances_of_other_pairs_Å": {"Ga–Ga": 3.24}, "lowest_mixture_of_other_formulas": [{"formula": "Mg3Pd4Ga", "space_group": "I4/mmm", "share_of_atoms": 0.667, "formation_energy_eV_per_atom": -0.717, "structure_is_from": "Alexandria"}, {"formula": "MgPd2Ga", "space_group": "Fm-3m", "share_of_atoms": 0.333, "formation_energy_eV_per_atom": -0.71, "structure_is_from": "the Materials Project"}], "energy_above_that_mixture_meV_per_atom": 4}, "notes_on_the_results": {"notes": ["The crystal lies 6 meV per atom above another structure of this formula, one built by analogy with a form of Mg₂Pd₃Cu, in space group P-3m1. That structure has a formation energy of −0.717 eV per atom and 15.2 Å³ per atom, and is listed with 6 atoms in its primitive cell. On its own mesh of k-points, that structure's gap is zero in r²SCAN.", "The relaxed crystal is itself among the listed phases, one from Alexandria.", "No lower state came from starting with parallel spins."]}, "run_times": {"relaxation_and_ground_state": ["The learned potential PET-MAD, first guess at the structure, which DFT may not use (12 atoms): 12 s on 4 vCPUs (AMD EPYC).", "r²SCAN single point, 5 runs (12 atoms): from 14 s (48 k-points, spin-polarised) to 58 s (480 k-points) on 4 vCPUs, summing to 2.5 min.", "r²SCAN relaxation (12 atoms, 192 k-points, 4 steps): 11 s on 16 vCPUs (AMD EPYC).", "r²SCAN single point with band energies (12 atoms, 270 k-points, bands at 214 k-points): 15 s on 16 vCPUs (AMD EPYC).", "Together these used 18 vCPU-minutes."]}}